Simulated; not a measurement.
{"formula": "Ta5Ni", "space_group": "C2/m", "property": "optical response and colour of a metal", "method": {"name": "r²SCAN", "program": "dft", "known_error": "In our tests on 21 metals, its reflectance near 633 nm missed the measured one by 4 percentage points in the median, but by 19 to 28 in copper, TiN and AuAl₂, and in an earlier test by 38 in VN."}, "notes": ["The spectrum is that of independent particles, without local fields or spin–orbit coupling. The free electrons' damping isn't calculated, but taken as 0.1 eV. The transitions between bands are smeared by 0.1 eV, and their lifetimes, which would smooth peaks and dips, are left out.", "A reflectance is a flat surface's at normal incidence, and the colour is that of its mirror reflection in daylight. They and ε are means over polarisations. The film is free-standing and has that mean ε, and the sunlight is AM1.5G. The sphere is far smaller than the wavelength, and a value for a range is a mean over photon energy.", "The lowest plasmon is taken as the first energy at which ε₁ rises through zero with an ε₂ under 2, or under 5 if that zero is sharp. The strongest peak of energy loss can lie far higher. Over 8 eV ε₁ often grazes zero, so the plasmon can be many eV wide, and another zero could have counted. Its energy hasn't been tested against measurement."], "values": {"unscreened_plasma_energy_of_free_electrons_eV": 4.78, "least_unscreened_plasma_energy_over_polarisations_eV": 3.68, "polarisation_of_plasmon_and_onset": "in the direction in which the crystal conducts best", "lowest_plasmon_eV": 21.47, "interband_onset_eV": null, "reflectance_percent": {"450 nm": 58, "550 nm": 63, "633 nm": 66, "650 nm": 66}, "permittivity_at_633_nm": {"ε1": -8.9, "ε2": 28}, "interband_ε2": {"0.5 eV": 98, "0.75 eV": 68, "1 eV": 53, "1.25 eV": 43, "1.5 eV": 38, "2 eV": 27, "3 eV": 15, "5 eV": 13}, "plasmonic_quality_−ε1/ε2_at_633_nm": 0.32, "colour_CIELAB": {"L*": 83, "a*": 1, "b*": 4, "C*": 4}, "sunlight_absorbed_by_an_opaque_piece_percent": 34, "daylight_through_a_10_nm_film_percent": 18, "width_of_hyperbolic_range_eV": 0.0, "absorption_of_a_small_sphere_in_water_um2_per_um3": {"400 to 700 nm": 13, "700 to 1350 nm": 3.5}, "mean_interband_ε2_from_800_to_2500_nm": 56}, "structure": {"cell": {"a": 10.256, "b": 3.315, "c": 6.267, "beta": 108.3}, "sites": [["Ta", "2a", 0, 0, 0], ["Ta", "4i", 0.3362, 0, 0.1735], ["Ta", "4i", 0.3387, 0, 0.6654], ["Ni", "2c", 0, 0, 0.5]], "relaxed_in": "r²SCAN", "starting_structure": "a calculated one from the Alexandria database"}, "ground_state": {"method": "r²SCAN", "program": "dft", "energy_above_hull_meV_per_atom": 108, "magnetic_order": "none"}, "notes_on_the_results": {"notes": ["The free electrons' plasma energy is 4.78 eV (5.3 along b, 5.2 nearly perpendicular to the ab plane and 3.7 at 9° from a). The plasmon is given for light polarised in the direction in which the crystal conducts best. That polarisation's ε₁ first rises through zero at 4.21 eV, but with an ε₂ of 10 that is too damped to count as a plasmon. The lowest zero that is sharp, or has little loss, is the plasmon at 21.47 eV.", "Up to 8 eV, the mean ε₂ of the transitions between bands has a local peak of 14 at 5.3 eV. For light polarised in the direction in which the crystal conducts best, the ε₂ of the transitions between bands is already over 1 at 0.3 eV, the lowest energy that is looked at, so no onset is given. A clear window, in which it stays under 1 just above the plasmon, is looked for only where the plasmon lies under 5 eV.", "At 633 nm, depending on the polarisation, the reflectance runs from 61 to 68%, a contrast of 7 points.", "The absorption of a small sphere of it in water has no strong, clear peak between 0.5 and 5 eV, but rises to 34 μm² per μm³ by 5 eV. The sphere's plasmon needs ε₁ near −3.5 and a small ε₂.", "From 3.75 eV to 4.37 eV, ε₁ is negative for one polarisation and positive for another, and that is the widest of several such stretches. But to count as hyperbolic it has to be larger in size than ε₂ in both, and no such range is 0.05 eV wide. Within that stretch it comes nearest at 3.92 eV, where ε is −1.3 + 11i along b and 0.75 + 12i at 40° from c."]}, "run_times": {"this_property": ["r²SCAN single point with independent-particle optics (6 atoms, 720 k-points, 104 bands, k·p interpolation between the k-points): 2.7 min on 4 vCPUs (Intel Xeon)."]}}